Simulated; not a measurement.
{"formula": "Sc2VAuN", "space_group": "P4/mmm", "property": "magnetocrystalline anisotropy and orbital moments", "method": {"name": "r²SCAN with spin–orbit coupling, in the projected form, by second variation, summed by tetrahedra", "program": "dft", "known_error": "On 20 ferromagnetic metals in our tests, given their measured structures and orders, it had the measured easy direction for 16 and the anisotropy constant within a factor of two for 10, but another order can reverse its sign. r²SCAN has no unique form for spins that can tilt. On 60 random magnets with small cells, in the DFT code but with smearing, older PAW data and coarser k-meshes, the spin–orbit part in its multicollinear form, which we trust less, differed from the projected form's by a median of 21%, and had the other sign for 6. In the projected form, second variation came within 10% of self-consistent runs for 56 of the 58 of those that had both."}, "notes": ["The anisotropy is for 0 K, and includes the dipolar energy. We haven't tested the orbital moments against measurements.", "The remaining notes are on the crystal's structure and ground state.", "r²SCAN can give a metal moments that are too large, or that the real one lacks, and can choose the wrong order."], "caution": "Some of these results are doubtful; see the notes after them.", "values": {"anisotropy_constant_MJ_per_m3": 0.16, "anisotropy_energy_meV_per_magnetic_atom": 0.079, "easy_axis": "b", "hard_axis": "a", "direction_is_clear_of_the_k_point_error": false, "orbital_moments_μB": {"spins along b": {"Sc": -0.019, "V": -0.067}, "spins along c": {"Sc": -0.007, "V": -0.016}}}, "structure": {"cell": {"a": 4.456, "c": 3.911}, "sites": [["Sc", "2e", 0, 0.5, 0.5], ["V", "1a", 0, 0, 0], ["Au", "1c", 0.5, 0.5, 0], ["N", "1b", 0, 0, 0.5]], "relaxed_in": "r²SCAN", "starting_structure": "a calculated one from the Alexandria database"}, "ground_state": {"method": "r²SCAN", "program": "dft", "energy_above_hull_meV_per_atom": 55, "magnetic_order": "antiferromagnetic"}, "notes_on_the_results": {"notes": ["In the calculated order, spins are parallel out to 3.91 Å, and opposed in half of the V–V pairs at 4.46 Å and in half at 5.93 Å. The real crystal's pattern can be another.", "Spin–orbit coupling is added to the collinear state by second variation. In r²SCAN the spin moments within atomic spheres are Sc ±0.04 and 0.00; V ±1.43; N ±0.08 μB.", "The easiest direction comes out as b. Spins along c cost 0.079 meV per magnetic atom more, and along a, the hardest, 0.462. The barrier between the first two is K = 0.163 MJ/m³, to within about 0.174 from the k-points and how they are summed. K is too near its error, so which direction is easier isn't settled. The order has less symmetry than the crystal, and this is for the domain whose spins are reversed by the shortest step along b and kept by that along a.", "In meV per magnetic atom, the energy along c less that along b is made of −0.062 from spin–orbit coupling in second variation with smearing, +0.169 from removing the smearing and −0.028 from the dipolar fields between the atoms (without a sample's shape). Half the change in each element's spin–orbit energy is Sc +0.043, V +0.139, Au −0.320, N −0.003. That splits what two elements cause together equally between them, and would add up to the first part if second order were exact. Here the shares add up to −0.140, which is far from it, so they are at best a rough guide to which element causes the anisotropy.", "Orbital moments are means over a site's atoms, projected on orthogonalised (Löwdin) atomic orbitals, in second variation, and positive where parallel to the atom's spin.", "The elements' parts add up to far more than the first part, as second order isn't enough, so second variation may be far off a self-consistent result.", "The dipolar part is summed over the spin density of the run without spin–orbit coupling. It leaves out each atom's field on itself, taking an atom to be all the points that lie nearest to it. With touching spheres as the atoms, it would be −0.014 meV per magnetic atom, in place of −0.028.", "In its projected form, r²SCAN sees the spin density only along the direction that is being tested, so a tilt of the spins away from that direction has no exchange field.", "The finest k-mesh has 9,720 points. The directions' energies are summed on it by tetrahedra, which have no smearing but converge more slowly with the k-mesh. The density, the spin and orbital moments and the elements' shares have a Gaussian smearing of 0.1 eV. The PAW data and the cutoff, of 561 eV, are the defaults of the DFT code."]}, "run_times": {"this_property": ["r²SCAN single point (10 atoms, 360 k-points, spin-polarised): 31 s on 8 vCPUs (Intel Xeon).", "NumPy and SciPy, dipolar sum over the spin density: 4 s on 8 vCPUs (Intel Xeon).", "r²SCAN single point with force-theorem magnetic anisotropy, continued from the converged state, 2 runs (10 atoms, 360 k-points, spin-polarised): 4.2 min (2,880-point k-mesh for the non-self-consistent bands) and 12 min (9,720-point k-mesh for the non-self-consistent bands) on 8 vCPUs (Intel Xeon).", "Together these used 2.3 vCPU-hours."]}}